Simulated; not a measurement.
{"formula": "La3MnFe8", "space_group": "R3m", "property": "relaxed structure and formation energy", "method": {"name": "r²SCAN", "program": "dft", "known_error": "On magnetic metals in our tests, it missed measured formation enthalpies by 0.08 eV per atom and volumes by 2% on average. Its competing phases and elements may have used any of our builds. Put on one zero, their energies agreed within 0.13 meV per atom in nine of ten, but about one magnetic run in fifty ended in another state."}, "notes": ["A learned potential took the relaxation's first steps, and DFT finished it. No distortion of lower symmetry was looked for, except any that an order of spins or orbitals brings, so the crystal may be unstable against one.", "The hull is built from a list of measured and predicted phases of these elements, in the same method. Most of those were relaxed by a learned potential and then loosely by DFT, which in a few left the potential's cell as it was.", "In our tests the cohesive energies of 22 transition metals missed by 0.4 eV per atom on average, and a compound carries its elements' errors in proportion.", "The states at the Fermi level are averaged over about 0.1 eV.", "A label such as La1 counts that element's sites, in the structure's order.", "Our list of phases has no other structure of this formula, so none was compared.", "r²SCAN puts the magnetic metals Cr, Fe and Co too low in energy beside many of their compounds, so one that has been made can seem unstable, most of all where that element is among its competing phases. In our tests, the formation energies of CoSb, Co₂P, Zr₂Co, HfCo₂, FeGe, FeSi and Cr₃Si lay about 0.1 to 0.2 eV per atom above measured ones, but those of Pt's alloys with Cr or Fe (CrPt₃, FePt, FePt₃ and Fe₃Pt) lay about as far below.", "r²SCAN can give a metal moments that are too large, or that the real one lacks, and can choose the wrong order."], "structure": {"cell": {"a": 5.212, "c": 25.559}, "sites": [["La", "3a", 0, 0, 0], ["La", "3a", 0, 0, 0.1291], ["La", "3a", 0, 0, 0.5101], ["Mn", "3a", 0, 0, 0.6324], ["Fe", "3a", 0, 0, 0.3173], ["Fe", "3a", 0, 0, 0.8187], ["Fe", "9b", 0.1667, 0.8333, 0.904], ["Fe", "9b", 0.1703, 0.8297, 0.3972]], "relaxed_in": "r²SCAN", "before_relaxation": {"source": "a guess, made by putting other elements into a known structure and scaling its cell", "space_group": "R3m", "cell": {"a": 5.129, "c": 25.187}, "sites": [["La", "3a", 0, 0, 0], ["La", "3a", 0, 0, 0.1281], ["La", "3a", 0, 0, 0.5097], ["Mn", "3a", 0, 0, 0.631], ["Fe", "3a", 0, 0, 0.3157], ["Fe", "3a", 0, 0, 0.8163], ["Fe", "9b", 0.1663, 0.8337, 0.9018], ["Fe", "9b", 0.1691, 0.8309, 0.3973]]}}, "values": {"formation_energy_eV_per_atom": 0.194, "energy_above_hull_meV_per_atom": 196, "cohesive_energy_eV_per_atom": 4.17, "band_gap_eV": 0.0, "states_at_fermi_level_per_eV_per_atom": 0.69, "unenhanced_sommerfeld_coefficient_mJ_per_K2_per_mol_of_atoms": 1.63, "density_g_per_cm3": 7.61, "volume_Å3_per_atom": 16.7, "magnetic_order": "ferromagnetic", "kind_of_order_is_decided_in_this_method": true, "net_moment_μB_per_formula_unit": 21.75, "dimensions_of_bonding": 3, "is_polar": true, "nearest_neighbours_Å": {"Fe–Fe": 2.54, "La–Fe": 2.88, "Mn–Fe": 2.91}, "neighbours": {"La1": "12 Fe (3 at 2.88, 3 at 3.04 and 6 at 3.07 Å), 3 Mn at 3.13 Å and 1 La at 3.30 Å", "La2": "12 Fe (3 at 3.07, 6 at 3.09 and 3 at 3.15 Å) and 4 La (3 at 3.25 and 1 at 3.30 Å)", "La3": "12 Fe (6 at 3.03, 3 at 3.07 and 3 at 3.27 Å), 1 Mn at 3.13 Å and 3 La at 3.25 Å", "Mn": "12 Fe (3 at 2.91 and 9 at 3.05 Å) and 4 La at 3.13 Å", "Fe1": "6 Fe (3 at 2.54 and 3 at 2.56 Å), 3 La at 3.04 Å and 3 Mn at 3.05 Å [icosahedron]", "Fe2": "6 Fe (3 at 2.65 and 3 at 2.69 Å) and 6 La at 3.07 Å [icosahedron]", "Fe3": "6 Fe at 2.54 to 2.65 Å, 4 La (1 at 2.88, 2 at 3.03 and 1 at 3.15 Å) and 2 Mn at 3.05 Å [icosahedron]", "Fe4": "6 Fe at 2.55 to 2.69 Å, 1 Mn at 2.91 Å and 5 La (2 at 3.07, 2 at 3.09 and 1 at 3.27 Å) [icosahedron]"}, "lowest_mixture_of_other_formulas": [{"formula": "Fe", "share_of_atoms": 0.667}, {"formula": "La", "share_of_atoms": 0.233}, {"formula": "LaMn5", "space_group": "Amm2", "share_of_atoms": 0.1, "formation_energy_eV_per_atom": -0.022, "structure_is_by_analogy": true}], "energy_above_that_mixture_meV_per_atom": 196}, "notes_on_the_results": {"notes": ["The formation energy is relative to double hcp La, antiferromagnetic δ-Mn (lower in r²SCAN than its usual form) and ferromagnetic bcc Fe."]}, "run_times": {"relaxation_and_ground_state": ["The learned potential PET-OMat, first guess at the structure, which DFT may not use (12 atoms): 8 s on 4 vCPUs (AMD EPYC).", "r²SCAN single point, 2 runs (12 atoms, spin-polarised): 27 s (49 k-points) and 66 s (196 k-points, light settings) on 4 vCPUs (AMD EPYC).", "r²SCAN single point, 2 runs (24 atoms, 98 k-points, spin-polarised, light settings): 46 to 81 s each on 16 vCPUs (AMD EPYC).", "r²SCAN relaxation, 6 runs (spin-polarised): from 27 s (12 atoms, 196 k-points, 6 steps) to 78 s (24 atoms, 98 k-points, 6 steps) on 16 vCPUs (AMD EPYC), summing to 4.7 min.", "r²SCAN single point, 18 runs (spin-polarised): from 25 s (24 atoms, 25 k-points) to 57 s (12 atoms, 196 k-points, light settings) on 4 vCPUs (AMD EPYC), summing to 12 min.", "r²SCAN single point, 20 runs (spin-polarised): from 14 s (24 atoms, 98 k-points, light settings) to 79 s (24 atoms, 100 k-points, light settings) on 16 vCPUs (AMD EPYC), summing to 8.3 min.", "r²SCAN single point with band energies (12 atoms, 512 k-points, bands at 150 k-points, spin-polarised): 55 s on 16 vCPUs (AMD EPYC).", "Together these used 5.2 vCPU-hours."]}}